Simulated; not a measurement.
{"formula": "Cs2Li3GaO4", "space_group": "Ibam", "property": "electric field gradients and quadrupole couplings", "method": {"name": "r²SCAN", "program": "dft", "known_error": "In our tests on 74 crystals, 83 quadrupole couplings of various elements lay typically 10% from the measured ones, and within 25% four times in five, though small ones can be far off."}, "notes": ["The gradients are for atoms at rest. Vzz is the tensor's principal value of largest size. A coupling is the size of eQVzz/h, for the isotope's tabulated quadrupole moment Q (Stone, IAEA, INDC(NDS)-0833, 2021). A site's number counts its element's sites in the structure's order.", "The remaining notes are on the crystal's structure and ground state.", "The gap in r²SCAN is typically 20 to 30% too narrow, by our tests."], "structure": {"cell": {"a": 5.021, "b": 9.987, "c": 11.854}, "sites": [["Cs", "8j", 0.2394, 0.1276, 0], ["Li", "4a", 0, 0, 0.25], ["Li", "8g", 0, 0.2404, 0.25], ["Ga", "4b", 0.5, 0, 0.25], ["O", "16k", 0.2329, 0.3822, 0.1765]], "relaxed_in": "r²SCAN", "starting_structure": "a calculated one from the Materials Project"}, "values": {"sites": {"Cs": {"Vzz_1e21_V_per_m2": -4.65, "asymmetry": 0.13, "isotope": "133Cs", "quadrupole_coupling_size_MHz": 0.386, "highest_NQR_line_MHz": 0.083}, "Li1": {"Vzz_1e21_V_per_m2": 0.106, "asymmetry": 0.04, "isotope": "7Li", "quadrupole_coupling_size_MHz": 0.102, "highest_NQR_line_MHz": 0.051}, "Li2": {"Vzz_1e21_V_per_m2": 0.187, "asymmetry": 0.21, "isotope": "7Li", "quadrupole_coupling_size_MHz": 0.181, "highest_NQR_line_MHz": 0.091}, "Ga": {"Vzz_1e21_V_per_m2": 7.28, "asymmetry": 0.01, "Vzz_axis": "along c", "isotope": "69Ga", "quadrupole_coupling_size_MHz": 30.1, "highest_NQR_line_MHz": 15.0}, "O": {"Vzz_1e21_V_per_m2": 5.89, "asymmetry": 0.18, "isotope": "17O", "quadrupole_coupling_size_MHz": 3.65, "highest_NQR_line_MHz": 1.09}}}, "ground_state": {"method": "r²SCAN", "program": "dft", "energy_above_hull_meV_per_atom": 0, "magnetic_order": "none"}, "notes_on_the_results": {"notes": ["By Löwdin's projections, Ga's p orbital along the axis of Vzz holds 0.47 electrons, and the two across it 0.50 each on average. These counts move charge from anions to cations, so they compare only between sites with like neighbours, and to about 0.03 electron. In our tests an imbalance of under 0.2 electron followed the gradient poorly."]}, "run_times": {"this_property": ["r²SCAN single point with electric field gradients (20 atoms, 144 k-points): 17 s on 4 vCPUs (AMD EPYC).", "r²SCAN single point (20 atoms, 144 k-points): 29 s on 4 vCPUs (AMD EPYC).", "Together these used 3.1 vCPU-minutes."]}}